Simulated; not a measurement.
{"formula": "Ni6RuPt", "space_group": "P4/mmm", "property": "magnetic moments under pressure", "method": {"name": "r²SCAN, from cells of slightly less and more volume with the shape and atoms relaxed, at 0 K", "program": "dft", "known_error": "In our tests of r²SCAN on three strongly magnetic metals, the net moment's fall with pressure was within 12% of the measured one in two of them, but three times too small in YFe₂, and in 29 crystals whose d ln m/d ln V was 1 or more, another meta-GGA found no magnetic order in half, and typically differed by a factor of two in the rest."}, "notes": ["The values leave out spin–orbit coupling.", "The remaining notes are on the crystal's structure and ground state.", "The magnetic orders were compared without spin–orbit coupling, which is strong on Ru, and can change which is lowest.", "r²SCAN can give a metal moments that are too large, or that the real one lacks, and can choose the wrong order."], "structure": {"cell": {"a": 3.619, "c": 7.19}, "sites": [["Ni", "1a", 0, 0, 0], ["Ni", "1b", 0, 0, 0.5], ["Ni", "4i", 0, 0.5, 0.2451], ["Ru", "1c", 0.5, 0.5, 0], ["Pt", "1d", 0.5, 0.5, 0.5]], "relaxed_in": "r²SCAN", "starting_structure": "a calculated one from the Alexandria database"}, "values": {"log_moment_slope_with_log_volume": 1.12, "hydrostatic_bulk_modulus_GPa": 219}, "ground_state": {"method": "r²SCAN", "program": "dft", "energy_above_hull_meV_per_atom": 57, "magnetic_order": "ferromagnetic"}, "notes_on_the_results": {"notes": ["With 2% less and more volume (steps of 0.02 in ln V), and the shape and atoms relaxed, in the same magnetic order, the pressure changes by +4.57 and −4.19 GPa, which is a bulk modulus of 219 GPa. Each 1% of volume changes a by 0.35% and c by 0.31%.", "The integral of the spin density's size, which is 1.04 μB per atom, changes by −2.46% when squeezed and by +2.03% when stretched, so d ln m/d ln V is 1.12. The net moment changes by −0.159 and +0.131 μB per formula unit."]}, "run_times": {"this_property": ["r²SCAN relaxation in a fixed cell, 7 runs (8 atoms, 968 k-points, spin-polarised): from 12 s (1 step) to 49 s (3 steps) on 16 vCPUs (Intel Xeon), summing to 2.9 min."]}}